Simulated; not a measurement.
{"formula": "V2O5", "space_group": "Pbam", "property": "phonon spectrum", "method": {"name": "harmonic phonons by finite displacements in r²SCAN", "program": "Our DFT code for the forces and phonopy 4.13 for the dynamical matrices, with our own scripts for the force constants, their interpolation and the sums", "known_error": "In our tests of r²SCAN, 11 of 136 crystals with a measured structure had an imaginary mode, and in 7 crystals whose lowest mode was at 20i to 73i cm⁻¹, VASP's lay within 9 cm⁻¹ of it. Those tests had phonopy's usual interpolation, and not this one, which hasn't been tested against measurement. It's least sure for the softest sound waves, which it can make too stiff or too soft, above all in layers, chains or molecules."}, "notes": ["The force constants are from frozen waves at 10 distinct wavevectors, on a superlattice that is at least 11 Å across.", "The LO–TO splitting is from Born charges and ε∞ found by perturbation theory in our DFT code with r²SCAN.", "The optical frequencies at Γ are without the shift of the longitudinal modes.", "The zone's boundary is listed only where a wave doubles the cell.", "A negative frequency is an imaginary one.", "Wavevectors q are in the reciprocal axes of the conventional cell.", "The remaining notes are on the crystal's structure and ground state.", "The gap in r²SCAN is typically 20 to 30% too narrow, by our tests."], "caution": "Some of these results are doubtful; see the notes after them.", "structure": {"cell": {"a": 4.875, "b": 12.166, "c": 3.222}, "sites": [["V", "4g", 0.1268, 0.1363, 0], ["O", "2a", 0, 0, 0], ["O", "4g", -0.1519, 0.2079, 0], ["O", "4h", 0.2152, 0.6283, 0.5]], "relaxed_in": "r²SCAN", "starting_structure": "a calculated one from the Materials Project"}, "values": {"has_imaginary_modes": true, "most_imaginary_frequency_cm-1": -105, "most_imaginary_at": "q = (0, 0, 1/2)", "highest_frequency_cm-1": 1051, "optical_frequencies_at_gamma_cm-1": [45, 74, 75, 87, 127, 145, 156, 166, 177, 215, 222, 259, 264, 270, 272, 312, 320, 330, 332, 355, 368, 377, 409, 417, 482, 518, 540, 541, 543, 555, 556, 557, 572, 741, 949, 972, 1001, 1039, 1050], "highest_longitudinal_frequency_at_gamma_cm-1": 1051, "frequencies_at_zone_boundary_cm-1": {"q = (0, 0, 1/2)": [-105, 97, 109, 112, 114, 137, 147, 149, 175, 181, 192, 233, 250, 298, 309, 312, 316, 320, 331, 358, 360, 374, 383, 390, 399, 400, 427, 436, 454, 471, 612, 617, 620, 626, 737, 784, 832, 913, 952, 955, 989, 1002], "q = (1/2, 1/2, 0)": [-12, -12, 62, 62, 108, 108, 112, 112, 146, 146, 172, 172, 231, 231, 254, 254, 274, 274, 312, 312, 324, 324, 356, 356, 400, 400, 438, 438, 531, 531, 541, 541, 557, 557, 578, 578, 797, 797, 1029, 1029, 1042, 1042], "q = (0, 1/2, 0)": [33, 33, 49, 49, 90, 90, 114, 114, 151, 151, 183, 183, 195, 195, 290, 290, 303, 303, 311, 311, 328, 328, 367, 367, 405, 405, 459, 459, 542, 542, 544, 544, 556, 556, 566, 566, 959, 959, 996, 996, 1051, 1051], "q = (1/2, 1/2, 1/2)": [50, 50, 108, 108, 130, 130, 159, 159, 202, 202, 223, 223, 250, 250, 285, 285, 326, 326, 358, 358, 360, 360, 390, 390, 395, 395, 435, 435, 468, 468, 614, 614, 617, 617, 771, 771, 833, 833, 977, 977, 990, 990], "q = (1/2, 0, 0)": [60, 60, 63, 63, 112, 112, 112, 112, 156, 156, 171, 171, 232, 232, 261, 261, 273, 273, 295, 295, 324, 324, 372, 372, 396, 396, 422, 422, 532, 532, 542, 542, 557, 557, 576, 576, 802, 802, 1030, 1030, 1041, 1041], "q = (0, 1/2, 1/2)": [67, 67, 114, 114, 115, 115, 149, 149, 150, 150, 225, 225, 276, 276, 309, 309, 317, 317, 354, 354, 357, 357, 392, 392, 396, 396, 432, 432, 463, 463, 614, 614, 624, 624, 751, 751, 882, 882, 952, 952, 997, 997], "q = (1/2, 0, 1/2)": [79, 79, 109, 109, 117, 117, 157, 157, 204, 204, 223, 223, 253, 253, 284, 284, 323, 323, 355, 355, 364, 364, 387, 387, 398, 398, 435, 435, 467, 467, 614, 614, 617, 617, 767, 767, 836, 836, 975, 975, 991, 991]}, "dispersion_cm-1": {"(ζ, 0, 0)": {"ζ = 0": [0, 0, 0, 45, 74, 75, 87, 127, 156, 166, 177, 188, 215, 222, 259, 264, 270, 272, 312, 320, 330, 332, 362, 373, 377, 409, 417, 482, 518, 541, 543, 555, 556, 557, 558, 572, 741, 972, 992, 1038, 1039, 1050], "ζ = 1/4*": [35, 39, 52, 83, 89, 94, 102, 111, 137, 171, 172, 198, 209, 240, 256, 261, 263, 280, 298, 315, 323, 327, 371, 375, 379, 407, 412, 456, 522, 543, 543, 546, 553, 556, 569, 577, 756, 889, 1026, 1030, 1036, 1047], "ζ = 1/2": [60, 60, 63, 63, 112, 112, 112, 112, 156, 156, 171, 171, 232, 232, 261, 261, 273, 273, 295, 295, 324, 324, 372, 372, 396, 396, 422, 422, 532, 532, 542, 542, 557, 557, 576, 576, 802, 802, 1030, 1030, 1041, 1041]}, "(0, ζ, 0)": {"ζ = 0": [0, 0, 0, 45, 74, 87, 127, 145, 148, 156, 166, 177, 215, 223, 259, 264, 270, 312, 320, 330, 332, 355, 368, 377, 396, 409, 420, 482, 540, 541, 543, 554, 555, 556, 557, 572, 949, 972, 987, 1001, 1050, 1051], "ζ = 1/4*": [22, 25, 33, 53, 73, 86, 126, 139, 139, 155, 169, 185, 204, 209, 274, 280, 280, 304, 324, 325, 330, 340, 364, 379, 391, 414, 435, 476, 541, 541, 542, 549, 556, 557, 561, 571, 952, 967, 990, 1000, 1050, 1051], "ζ = 1/2": [33, 33, 49, 49, 90, 90, 114, 114, 151, 151, 183, 183, 195, 195, 290, 290, 303, 303, 311, 311, 328, 328, 367, 367, 405, 405, 459, 459, 542, 542, 544, 544, 556, 556, 566, 566, 959, 959, 996, 996, 1051, 1051]}, "(0, 0, ζ)": {"ζ = 0": [0, 0, 0, 45, 74, 75, 87, 127, 145, 156, 166, 177, 215, 222, 259, 269, 270, 272, 312, 320, 332, 355, 359, 368, 377, 409, 417, 482, 518, 540, 541, 555, 556, 557, 572, 741, 925, 949, 972, 1001, 1039, 1050], "ζ = 1/4*": [-68, 64, 77, 91, 96, 128, 130, 160, 179, 180, 188, 196, 222, 243, 296, 299, 302, 315, 316, 324, 357, 370, 388, 389, 396, 402, 415, 420, 512, 519, 552, 557, 564, 566, 724, 778, 886, 939, 962, 974, 1020, 1025], "ζ = 1/2": [-105, 97, 109, 112, 114, 137, 147, 149, 175, 181, 192, 233, 250, 298, 309, 312, 316, 320, 331, 358, 360, 374, 383, 390, 399, 400, 427, 436, 454, 471, 612, 617, 620, 626, 737, 784, 832, 913, 952, 955, 989, 1002]}}, "density_of_states": {"bin_width_cm-1": 100, "percent_of_modes": [9, 16, 14, 21, 8, 11, 3, 4, 3, 5, 6], "percent_imaginary": 0.6}, "mean_frequency_cm-1": null, "zero_point_energy_meV_per_atom": null, "vibrational_entropy_J_per_K_mol_atoms": null, "isochoric_heat_capacity_J_per_K_mol_atoms": null}, "measured": ["Measured on V2O5 (Pmmn): highest zone-centre phonon 992 cm⁻¹ (Raman spectroscopy).", "Measured on V2O5 (layered V2O5 (PDF 41-1426), Pmmn): highest zone-centre phonon 996 cm⁻¹ (powder, operando Raman spectroscopy)."], "ground_state": {"method": "r²SCAN", "program": "our DFT code", "energy_above_hull_meV_per_atom": 62, "magnetic_order": "none"}, "notes_on_the_results": {"notes": ["For the interpolation, each force constant, apart from the dipoles' part, which is summed by Ewald's method, is shared among its pair's periodic images, with weights that fall as the seventh power of their distance, and the shares are then adjusted to meet Born and Huang's conditions of rotational invariance and zero stress. That leaves the modes at the superlattice's own wavevectors as they were calculated.", "There are imaginary modes at 3 of the 10 wavevectors that were calculated. The lowest calculated mode is 105i cm⁻¹ at q = (0, 0, 1/2). It has 54% of its kinetic energy on V and 46% on O. O moves furthest. So the crystal would distort at 0 K, unless zero-point motion prevents it. Heat can make such a structure stable, which harmonic phonons can't show.", "The sums over the modes don't count as values, since they need every mode to be real. With every imaginary mode, which is 0.6% of all, taken as a real one of the same size, the sums over the zone give a mean frequency of 415 cm⁻¹, a zero-point energy of 77.2 meV per atom, and at 298 K an entropy of 18.8 and a heat capacity of 17.8 J/(K·mol of atoms).", "The dispersion's lines are in the reciprocal axes of the conventional cell, and run from Γ up to the wave that doubles the primitive cell. A point with * is interpolated, which is least sure for the lowest branches, and can make a real mode imaginary, or an imaginary one real. At ζ = 0 the longitudinal modes have their shift for that direction.", "The remaining notes are on the crystal's structure and ground state.", "The crystal's relaxation moved far from the starting structure.", "The crystal lies 62 meV per atom above another structure of this formula, one from our own calculations in space group P4/n.", "Another structure of this formula, a measured one (COD 2020756) in space group Pmmn, lies 50 meV per atom below the crystal."]}, "run_times": {"this_property": ["Our DFT code, r²SCAN single point (14 atoms, 128 k-points): 14 s on 4 vCPUs (AMD EPYC).", "Our DFT code, r²SCAN single point, 87 runs: from 5 s (14 atoms, 128 k-points) to 39 s (56 atoms, 32 k-points) on 16 vCPUs (AMD EPYC), summing to 30 min.", "Our DFT code, r²SCAN DFPT permittivity and Born charges with their ground state (14 atoms, 84 k-points, further k-points of its own for the field's response): 18 s on 16 vCPUs (AMD EPYC).", "phonopy, phonon spectrum and thermal properties from given force constants (14 atoms): 3 s on 4 vCPUs (AMD EPYC).", "phonopy, phonon spectrum and thermal properties from given force constants (14 atoms): 23 s on 1 vCPU (Intel Xeon).", "phonopy, phonon density of states from given force constants (14 atoms): 5 s on 1 vCPU (Intel Xeon).", "phonopy, phonon dispersion from given force constants (14 atoms): 1 s on 1 vCPU (Intel Xeon).", "Together these used 8.0 vCPU-hours."]}}